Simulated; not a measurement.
{"title": "HF breaking the Si–Ge back bond of (*Ge)₂(*GeH)Si(OH), with a second HF as the proton's relay, on Si₀.₅Ge₀.₅(100), with OH on each dimer's Si and H on its Ge, on alternate sides of the row, at site 4", "sort": "cleavage of a back bond", "process": "chemical etching, by neutral molecules or atoms in a vacuum, with no ions, light or solvent", "equation": "(*Ge)₂(*GeH)Si(OH) + HF(g) + HF(g) → (*Ge)(*GeH)SiF(OH) + *GeH + HF(g)", "notation": "A star marks an atom that is bound to the rest of the solid, a dot a dangling bond, and (g) one molecule or atom in the gas.", "surface": "Si₀.₅Ge₀.₅(100), with OH on each dimer's Si and H on its Ge, on alternate sides of the row.", "molecules": ["HF, hydrogen fluoride"], "series": [{"series": "A molecule breaks one of a surface atom's bonds (the etchant: HF; the surface: Si₀.₅Ge₀.₅(100), with OH on each dimer's Si and H on its Ge, on alternate sides of the row; the site: 4; the bond: to *Ge (a back bond); the atom's end groups: (OH); the atom's bonds to the solid: 3)", "what_changes": "the proton's relay", "here": "HF"}, {"series": "A molecule breaks one of a surface atom's bonds (the etchant: HF; the proton's relay: HF; the surface: Si₀.₅Ge₀.₅(100), with OH on each dimer's Si and H on its Ge, on alternate sides of the row; the site: 4; the atom's end groups: (OH); the atom's bonds to the solid: 3; the kind of bond: one to the solid)", "what_changes": "the bond", "here": "to *Ge (a back bond)"}, {"series": "A molecule breaks one of a surface atom's bonds (the etchant: HF; the proton's relay: HF; the atom's end groups: (OH); the atom's bonds to the solid: 3; the kind of bond: one to the solid)", "what_changes": "the surface and its site, and where an atom has unlike bonds the one that breaks", "here": "Si₀.₅Ge₀.₅(100), with OH on each dimer's Si and H on its Ge, on alternate sides of the row; site 4; (*Ge)₂(*GeH)Si(OH); bond to *Ge (a back bond)"}], "method": {"slab": "The slab was cut from the bulk crystal, with 7 atomic layers and an H-capped back. The lowest 2 layers and their H are held. The best arrangements from annealing with the learned potential PET-MAD-S were at most 0.01 eV lower in DFT. For this record DFT relaxed all but the 32 held atoms of the slab's 84 (Ge₂₈Si₂₈H₂₄O₄), in a periodic cell of 11.07 by 11.07 Å at 90° (1.22 nm²) that is 27.5 Å high. The cell's sides and the held atoms' places were set beforehand, with our DFT code, another plane-wave PAW code.", "dft": "Plane-wave PAW DFT in VASP 6.6.1, with a cutoff of 500 eV, a 2×2 mesh of k-points shifted from Γ by 0.5 and 0.5 of a step, Gaussian smearing of 0.01 eV and a dipole correction. Each gas is one molecule in a box, at the same cutoff. The PAW datasets are VASP's F_GW_new, Ge_GW, Ge_d, H_GW, O_GW_new and Si, whose projectors are applied in real space on slabs. Of an element's two, the one with the d shell as valence is for its atoms in the bonds that the search named, those that leave, those bound to N, O or F before the step, and a gas's. Structures were converged on r²SCAN+rVV10's own forces, to 0.03 eV/Å unless a doubt says otherwise, by our optimiser, in which a learned potential only chooses the next point. Each energy is then a single point from a fresh start, with its total moment held at a whole number. Where a closed shell on a slab had orbitals that polarise easily, or a narrow gap, a start with opposed moments was tried too, and a triplet if that won, if the gap was narrow or, in r²SCAN+rVV10, if one atom had filled and empty levels close together. A molecule with a small gap was tried at other total moments. Other methods began from r²SCAN+rVV10's moments, and on a slab kept an open shell's total. The lowest state is given, and that search can miss a lower one. The values in HSE06-D3(BJ), rev-vdW-DF2 and RPBE are such single points on r²SCAN+rVV10's structures, and not those methods' own minima or saddles. RPBE has no dispersion term, so can put a state that dispersion binds, as it does a large adsorbed molecule, far too high. Short launches in RPBE start each run, seed its spins, and print the charges of r²SCAN+rVV10's orbitals, which they then hold still. Their energies and forces, of which VASP can warn, aren't used. HSE06's exact exchange is on VASP's coarser grid (PRECFOCK = Fast), which by an estimate puts about 1% of such cases off by 0.02 to 0.05 eV, or over 10% of a small value.", "search": "Paths were searched with the potential PET-MAD (PET-MAD-S 1.6, learned from r²SCAN without spin), with D3(BJ) added. From 2 choices of reacting atoms it relaxed 179 poses with the bonds half made, tried to climb from 26 of them to saddles, and drove the bonds from 16 other starts, and found 23 paths, repeats included. 9 of the lowest paths were then tried in DFT. The record gives one that runs downhill from the gas if there is one, and otherwise the lowest, preferring those without side reactions. Each saddle has a negative curvature in DFT, and was followed down on both sides. A lower path, or another reaction altogether, may exist. Any barrier between the gas and the path's start wasn't searched for in DFT. Beside those counts, a second search from 40 new starts, with another learned potential, offered DFT two further paths. The lowest product was also sought by a second search, from new starts. Adsorbed forms were then sought again, by 236 relaxations on PET-MAD, this time also keeping those in which a proton passes to a base. DFT relaxed none of the new forms.", "clusters": "A value “on a cluster” is the slab's in HSE06-D3(BJ), plus the named method's less HSE06-D3(BJ)'s on H18F2Ge6OSi3, which is cut from each structure around the reacting atoms, with H on its 13 cut bonds. A gas is its own cluster. Those runs are PySCF's, all-electron and scalar-relativistic (X2C), with density fitting and no counterpoise correction. The functionals are in x2c-TZVPPall with added diffuse functions, and the VV10 and rVV10 terms are evaluated on densities that were converged without them. Whatever the cluster leaves out, such as most of a molecule's binding by dispersion, stays the hybrid's. As a test of the cut, the change from r²SCAN+rVV10 to HSE06-D3(BJ) in the barrier differs by 0.01 eV between cluster and slab, or 1% of that value. In six steps of deposition, ωB97M-V's values on a cluster lay a mean 0.07 eV (6%) from its values on the whole slab in our DFT code, mostly binding more, and 0.19 eV (25%) for one adsorption.", "zero_point_terms": "They are harmonic, from the vibrations of 15 atoms at and around the reacting bonds, with all the others held. DFT's are from central differences of 0.03 Å, which soften the turning of an X–H, so that a free H₂'s or HF's reads up to about 200i cm⁻¹. "}, "known_errors": ["Where 17 saddles from the same search were set against experiments, mostly for small molecules on silicon and metals, r²SCAN+rVV10's energy from the gas was off by 0.38 eV on average (70% of their mean size), and too low in 16. Against seven measured activation energies of eliminations from silanes, halodisilanes and germanes in the gas, r²SCAN+rVV10 with zero-point terms was off by 0.18 eV on average (8%), and missed our mark on the changes between like reactions (0.28 eV off, or about 100% of their mean size). On those molecules ωB97M-V (7%) and CCSD(T) (5%) met our marks. The highest step of one atom's removal didn't predict the measured activation energies of eight whole etches of Si and SiO₂, and missed our mark. Three of those, all by halogens or their atoms, had a stage for which no path to a stable product was found, and the other five were off by 0.8 eV on average (about 80%). These checks, and any counts of repeated searches, are from calculations in our DFT code, another code. The quickest 26 of 28 steps that were searched afresh in both codes had the same sort of outcome, though in one a search found only a part of the path. Their r²SCAN+rVV10 barriers and other energies differed by a mean 0.018 eV (under 2%), and by at most 0.05 eV but for two reaction energies (0.13 and 0.28 eV), whose searches probably found different products. The other 2 weren't compared.", "In a random 44 steps with a whole barrier, a harder search from another seed moved that by a mean 0.04 eV (3%), and lowered no highest saddle by over 0.05 eV, but in two it found only a barrier 0.3 or 0.5 eV (5 or 48%) higher. Of eight with a partial or stray path, it lowered one by 1.05 eV (75% of those barriers' mean). Of 11 with no barrier, it gave a saddle in one. ", "Energies are electronic ones, extrapolated to no smearing, with no zero-point, thermal or entropy terms and no spin–orbit coupling. They hold for this slab and coverage, and the slab's size wasn't varied for this case.", "A lower adsorbed form may still lie nearby. "], "doubts": ["The alloy is one random arrangement, with each layer half Ge and every dimer Si–Ge, whereas Ge gathers at a real face."], "reacting_bonds": {"mechanism_searched": "The reacting Si atom gains F, and the Ge atom from which it parts gains H. The proton goes by way of a second HF, which takes it and gives up one of its own.", "site_and_mechanism": "by a relay", "bonds_to_form": ["Si53–F85", "F87–H86", "Ge46–H88"], "bonds_to_break": ["F85–H86", "F87–H88", "Si53–Ge46"]}, "outcome": "Two saddles were found on the path.", "values": [{"quantity": "barrier", "definition": "The energy of saddle 1 less that of the adsorbed complex. It's the path's largest rise from a minimum to a later saddle. The path itself starts 0.24 eV above the latter, and no barrier between those two was calculated.", "eV": {"r²SCAN+rVV10": 1.43, "HSE06-D3(BJ)": 1.67, "rev-vdW-DF2": 1.37, "RPBE": 1.56, "ωB97M-V on a cluster": 1.74}, "agreement": "The slab's 3 methods with dispersion span 0.30 eV, or 21% of r²SCAN+rVV10's value.", "zero_point_term_to_add_eV": {"r²SCAN+rVV10": -0.18}}, {"quantity": "saddle's energy from the gas", "definition": "The energy of saddle 1 less that of the reactants apart. It's negative where the saddle lies below the gas's level.", "eV": {"r²SCAN+rVV10": 0.0, "HSE06-D3(BJ)": 0.37, "rev-vdW-DF2": 0.03, "RPBE": 0.9, "ωB97M-V on a cluster": 0.45}, "agreement": "The slab's 3 methods with dispersion span 0.37 eV.", "zero_point_term_to_add_eV": {"r²SCAN+rVV10": 0.0}}, {"quantity": "reverse barrier", "definition": "The energy of saddle 1 less that of the path's end. It's the largest such rise on the way back from the path's end.", "eV": {"r²SCAN+rVV10": 1.11, "HSE06-D3(BJ)": 1.19, "rev-vdW-DF2": 0.92, "RPBE": 1.05, "ωB97M-V on a cluster": 1.46}, "agreement": "The slab's 3 methods with dispersion span 0.27 eV, or 24% of r²SCAN+rVV10's value.", "zero_point_term_to_add_eV": {"r²SCAN+rVV10": -0.1}}, {"quantity": "adsorption energy", "definition": "The energy of the adsorbed complex less that of the reactants apart. It's negative where the gas binds, before it reacts. Only places near the reacting sites were searched.", "eV": {"r²SCAN+rVV10": -1.43, "HSE06-D3(BJ)": -1.29, "rev-vdW-DF2": -1.34, "RPBE": -0.66, "ωB97M-V on a cluster": -1.29}, "agreement": "The slab's 3 methods with dispersion agree on the sign, and span 0.14 eV, or 10% of r²SCAN+rVV10's value. RPBE, without dispersion, has the same sign as r²SCAN+rVV10.", "zero_point_term_to_add_eV": {"r²SCAN+rVV10": 0.17}}, {"quantity": "reaction energy", "definition": "The energy of the products apart less that of the reactants apart. It's negative where the step releases energy. The surface after was relaxed from this path's end, and may not be in its lowest form.", "eV": {"r²SCAN+rVV10": -0.74, "HSE06-D3(BJ)": -0.52, "rev-vdW-DF2": -0.57, "RPBE": -0.14, "ωB97M-V on a cluster": -0.71}, "agreement": "The slab's 3 methods with dispersion agree on the sign, and span 0.22 eV, or 30% of r²SCAN+rVV10's value. RPBE, without dispersion, has the same sign as r²SCAN+rVV10.", "zero_point_term_to_add_eV": {"r²SCAN+rVV10": 0.03}}, {"quantity": "reaction energy to the lowest product found", "definition": "The same equation's energy, to the lowest product of a separate search over sites and conformers, which a learned potential proposed and DFT relaxed. No path to that product was calculated. This case's series take this value. Its route or site: by a relay. In it Ge45 is bonded to H88, Si37, Si40 and Ge52; Si53 is bonded to F85, O79, Ge50 and Ge46; F85 is bonded to Si53; H88 is bonded to Ge45.", "eV": {"r²SCAN+rVV10": -0.9, "HSE06-D3(BJ)": -0.68, "rev-vdW-DF2": -0.77, "RPBE": -0.36}, "agreement": "The slab's 3 methods with dispersion agree on the sign, and span 0.22 eV, or 24% of r²SCAN+rVV10's value. RPBE, without dispersion, has the same sign as r²SCAN+rVV10."}, {"quantity": "reaction energy before anything leaves", "definition": "The energy of the path's end less that of the reactants apart.", "eV": {"r²SCAN+rVV10": -1.12, "HSE06-D3(BJ)": -0.82, "rev-vdW-DF2": -0.89, "RPBE": -0.15, "ωB97M-V on a cluster": -1.01}, "agreement": "The slab's 3 methods with dispersion agree on the sign, and span 0.30 eV, or 27% of r²SCAN+rVV10's value. RPBE, without dispersion, has the same sign as r²SCAN+rVV10.", "zero_point_term_to_add_eV": {"r²SCAN+rVV10": 0.1}}, {"quantity": "desorption energy of what leaves", "definition": "The energy of the products apart less that of the path's end. It includes the surface's relaxation afterwards, and no barrier to it was searched for. In r²SCAN+rVV10 its surface after the step lies 0.16 eV above the lowest product found, so a better way to the gas may need up to that much less.", "eV": {"r²SCAN+rVV10": 0.38, "HSE06-D3(BJ)": 0.3, "rev-vdW-DF2": 0.33, "RPBE": 0.01, "ωB97M-V on a cluster": 0.3}, "agreement": "The slab's 3 methods with dispersion agree on the sign, and span 0.08 eV, or 21% of r²SCAN+rVV10's value.", "zero_point_term_to_add_eV": {"r²SCAN+rVV10": -0.07}}], "rate_constants": {"about": "log₁₀ of rates in s⁻¹ over one saddle at one site, by harmonic transition-state theory. Each takes its method's energies, and r²SCAN+rVV10's quantum vibrations of the atoms that the zero-point terms cover, with those under 50 cm⁻¹ raised to that. The spread is that of the methods with dispersion. It isn't the whole error, since tunnelling, other paths, anharmonic motion and the other atoms' entropy are left out. None is given where a barrier is too low for the theory, or from a molecule that the method binds by under 3kT. They haven't been checked against measurements, and aren't rates of growth or etching.", "tables": [{"of": "From the adsorbed complex over saddle 1. The molecule can desorb instead, so this doesn't rank gases by how readily they react.", "rates": [{"celsius": 25, "log10_per_second": {"r²SCAN+rVV10": -8.9, "HSE06-D3(BJ)": -12.9, "rev-vdW-DF2": -7.9, "RPBE": -11.1, "ωB97M-V on a cluster": -14.2}, "spread_in_decades": 6.3}, {"celsius": 250, "log10_per_second": {"r²SCAN+rVV10": 0.3, "HSE06-D3(BJ)": -1.9, "rev-vdW-DF2": 0.9, "RPBE": -0.9, "ωB97M-V on a cluster": -2.7}, "spread_in_decades": 3.6}, {"celsius": 600, "log10_per_second": {"r²SCAN+rVV10": 5.3, "HSE06-D3(BJ)": 3.9, "rev-vdW-DF2": 5.6, "RPBE": 4.5, "ωB97M-V on a cluster": 3.5}, "spread_in_decades": 2.1}]}, {"of": "Backwards from the path's end over saddle 1. The molecule can desorb instead, so this doesn't rank gases by how readily they react.", "rates": [{"celsius": 25, "log10_per_second": {"r²SCAN+rVV10": -4.7, "HSE06-D3(BJ)": -6.0, "rev-vdW-DF2": -1.4, "RPBE": null, "ωB97M-V on a cluster": -10.6}, "spread_in_decades": 9.2}, {"celsius": 250, "log10_per_second": {"r²SCAN+rVV10": 2.7, "HSE06-D3(BJ)": 2.0, "rev-vdW-DF2": 4.6, "RPBE": null, "ωB97M-V on a cluster": -0.6}, "spread_in_decades": 5.2}, {"celsius": 600, "log10_per_second": {"r²SCAN+rVV10": 6.6, "HSE06-D3(BJ)": 6.2, "rev-vdW-DF2": 7.8, "RPBE": null, "ωB97M-V on a cluster": 4.6}, "spread_in_decades": 3.2}]}]}, "states": {"about": "All of these are r²SCAN+rVV10's, unless a key names another method. An atom's number is its place in the cell, and a bonded neighbour is any atom within about 1.3 times the sum of the covalent radii, which at a saddle can be a mere contact. Energies count from the surface before the step, with any arriving gas far away. An imaginary wavenumber is from DFT's curvature along a direction that the optimiser's model gave, so its size is roughly a lower limit. Stiff vibrations are the harmonic ones above 1300 cm⁻¹, of the atoms around the reacting bonds alone. A slab's gap and edges are those of the whole thin slab at its k-points, surface states and underside included, so they aren't the material's own. Those points omit Γ, so they can overstate even the slab's gap, and serve only to compare states. Where a molecule has no bound empty level, its LUMO is a state of its box. The dipole is the whole cell's, and is positive where its positive end is on top. Bader's charges are left out where their basins were doubtful, and on a slab with covalent bonds between like atoms, where their signs can mislead. Hirshfeld's are on another scale, and are usually several times smaller. ", "in_order": [{"state": "the surface before the step", "is": "a minimum", "lengths_Å": {"Si53–Ge46": 2.39}, "stiff_vibrations_per_cm": [2058, 2068, 3806], "bonded_neighbours_Å": {"Ge46": "Si53 2.39, Ge38 2.44, Ge54 2.44, Ge33 2.45", "Si53": "O79 1.66, Ge46 2.39, Ge45 2.39, Ge50 2.46"}, "hirshfeld_charges_e": {"Ge46": -0.02, "Si53": 0.18}, "gap_eV": {"r²SCAN+rVV10": 1.49, "HSE06-D3(BJ)": 1.89}, "band_edges_from_the_vacuum_eV": {"r²SCAN+rVV10": {"highest_filled": -4.73, "lowest_empty": -3.24}, "HSE06-D3(BJ)": {"highest_filled": -4.99, "lowest_empty": -3.1}}, "dipole_e_Å": 0.22}, {"state": "the first arriving gas", "is": "a molecule of HF", "lengths_Å": {"F85–H86": 0.92}, "stiff_vibrations_per_cm": [4055], "bonded_neighbours_Å": {"F85": "H86 0.92", "H86": "F85 0.92"}, "hirshfeld_charges_e": {"F85": -0.22, "H86": 0.22}, "homo_lumo_gap_eV": {"r²SCAN+rVV10": 9.72, "HSE06-D3(BJ)": 10.73}}, {"state": "the second arriving gas", "is": "a molecule of HF", "lengths_Å": {"F87–H88": 0.92}, "stiff_vibrations_per_cm": [4055], "bonded_neighbours_Å": {"F87": "H88 0.92", "H88": "F87 0.92"}, "hirshfeld_charges_e": {"F87": -0.22, "H88": 0.22}, "homo_lumo_gap_eV": {"r²SCAN+rVV10": 9.72, "HSE06-D3(BJ)": 10.73}}, {"state": "the adsorbed complex", "is": "a minimum off the path, the lowest that was found with the gas whole, which may lie at another site", "energy_eV": -1.43, "lengths_Å": {"F87–H86": 3.4, "F85–H86": 0.97, "F87–H88": 0.96, "H86–O79": 1.56, "H88–O73": 1.59}, "stiff_vibrations_per_cm": [2067, 2098, 3036, 3150, 3650], "bonded_neighbours_Å": {"O73": "H74 0.96, Si49 1.70", "O79": "H80 0.97, Si53 1.69", "F85": "H86 0.97", "H86": "F85 0.97", "F87": "H88 0.96", "H88": "F87 0.96"}, "hirshfeld_charges_e": {"O73": -0.24, "O79": -0.24, "F85": -0.19, "H86": 0.13, "F87": -0.2, "H88": 0.13}, "gap_eV": {"r²SCAN+rVV10": 1.46, "HSE06-D3(BJ)": 1.87}, "dipole_e_Å": 0.06}, {"state": "the path's start", "is": "a minimum", "energy_eV": -1.19, "lengths_Å": {"Si53–F85": 4.07, "F87–H86": 1.63, "Ge46–H88": 3.55, "F85–H86": 0.95, "F87–H88": 0.99, "Si53–Ge46": 2.38}}, {"state": "saddle 1", "is": "a saddle", "energy_eV": 0.0, "lengths_Å": {"Si53–F85": 3.48, "F87–H86": 1.31, "Ge46–H88": 1.77, "F85–H86": 1.02, "F87–H88": 1.42, "Si53–Ge46": 2.72}, "angles_deg": {"H86–F85–Si53": 57, "Ge46–Si53–F85": 109, "F85–H86–F87": 172, "H88–F87–H86": 124, "F87–H88–Ge46": 143, "Si53–Ge46–H88": 41}, "imaginary_wavenumber_per_cm": 820, "stiff_vibrations_per_cm": [2088, 2109, 2292, 3624], "bonded_neighbours_Å": {"Ge46": "H88 1.77, Ge54 2.45, Ge38 2.46, Ge33 2.48, Si53 2.72", "Si53": "O79 1.64, H88 1.80, Ge45 2.39, Ge50 2.43, Ge46 2.72", "F85": "H86 1.02", "H86": "F85 1.02", "F87": "none", "H88": "Ge46 1.77, Si53 1.80"}, "hirshfeld_charges_e": {"Ge46": 0.05, "Si53": 0.23, "F85": -0.19, "H86": 0.1, "F87": -0.2, "H88": 0.0}, "gap_eV": {"r²SCAN+rVV10": 1.56, "HSE06-D3(BJ)": 1.97}, "dipole_e_Å": -0.18}, {"state": "intermediate 1", "is": "a minimum", "energy_eV": -0.43, "lengths_Å": {"Si53–F85": 3.4, "F87–H86": 1.08, "Ge46–H88": 1.69, "F85–H86": 1.2, "F87–H88": 2.38, "Si53–Ge46": 3.16}, "other_bonds_since_the_reactants": "Si53–H88 formed"}, {"state": "saddle 2", "is": "a saddle", "energy_eV": -0.05, "lengths_Å": {"Si53–F85": 2.53, "F87–H86": 1.03, "Ge46–H88": 1.68, "F85–H86": 1.3, "F87–H88": 2.49, "Si53–Ge46": 3.16}, "angles_deg": {"H86–F85–Si53": 97, "Ge46–Si53–F85": 82, "F85–H86–F87": 175, "H88–F87–H86": 66, "F87–H88–Ge46": 88, "Si53–Ge46–H88": 15}, "stiff_vibrations_per_cm": [1818, 2087, 2127, 2140, 3555], "bonded_neighbours_Å": {"Ge46": "H88 1.68, Ge54 2.42, Ge38 2.43, Ge33 2.44", "Si53": "H88 1.60, O79 1.63, Ge45 2.37, Ge50 2.44", "F85": "none", "H86": "F87 1.03", "F87": "H86 1.03", "H88": "Si53 1.60, Ge46 1.68"}, "hirshfeld_charges_e": {"Ge46": 0.12, "Si53": 0.28, "F85": -0.28, "H86": 0.09, "F87": -0.24, "H88": -0.07}, "gap_eV": {"r²SCAN+rVV10": 1.55, "HSE06-D3(BJ)": 1.96}, "dipole_e_Å": -0.16}, {"state": "the path's end", "is": "a minimum", "energy_eV": -1.12, "lengths_Å": {"Si53–F85": 1.64, "F87–H86": 0.94, "Ge46–H88": 1.54, "F85–H86": 1.67, "F87–H88": 2.93, "Si53–Ge46": 3.58}, "stiff_vibrations_per_cm": [2012, 2089, 2104, 3729, 3736], "bonded_neighbours_Å": {"Ge46": "H88 1.54, Ge38 2.41, Ge33 2.42, Ge54 2.42", "Si53": "F85 1.64, O79 1.67, Ge50 2.42, Ge45 2.47", "F85": "Si53 1.64", "H86": "F87 0.94", "F87": "H86 0.94", "H88": "Ge46 1.54"}, "hirshfeld_charges_e": {"Ge46": 0.04, "Si53": 0.31, "F85": -0.15, "H86": 0.14, "F87": -0.19, "H88": -0.09}, "gap_eV": {"r²SCAN+rVV10": 1.63, "HSE06-D3(BJ)": 2.04}, "dipole_e_Å": 0.1}, {"state": "the surface after the step", "is": "a minimum", "lengths_Å": {"Si53–F85": 1.61, "Ge46–H88": 1.54, "Si53–Ge46": 3.6}, "stiff_vibrations_per_cm": [2060, 2085, 2102, 3750], "bonded_neighbours_Å": {"Ge46": "H88 1.54, Ge38 2.41, Ge33 2.42, Ge54 2.42", "Si53": "F85 1.61, O79 1.67, Ge50 2.42, Ge45 2.47", "F85": "Si53 1.61", "H88": "Ge46 1.54"}, "hirshfeld_charges_e": {"Ge46": 0.04, "Si53": 0.32, "F85": -0.19, "H88": -0.08}, "gap_eV": {"r²SCAN+rVV10": 1.62, "HSE06-D3(BJ)": 2.03}, "band_edges_from_the_vacuum_eV": {"r²SCAN+rVV10": {"highest_filled": -4.9, "lowest_empty": -3.28}, "HSE06-D3(BJ)": {"highest_filled": -5.17, "lowest_empty": -3.14}}, "dipole_e_Å": 0.11}, {"state": "the leaving gas", "is": "a molecule of HF", "lengths_Å": {"F87–H86": 0.92}, "stiff_vibrations_per_cm": [4046], "bonded_neighbours_Å": {"H86": "F87 0.92", "F87": "H86 0.92"}, "hirshfeld_charges_e": {"H86": 0.22, "F87": -0.22}, "homo_lumo_gap_eV": {"r²SCAN+rVV10": 9.72, "HSE06-D3(BJ)": 10.72}}]}, "structures": {"about": "Positions in Å of the reacting groups and the atoms that hold them, with the vacuum along +z. The minima and saddles are r²SCAN+rVV10's. The slab is periodic in its plane, so two bonded atoms may be printed a cell apart.", "the path's start": "Ge33 2.72 5.49 12.62; Ge38 -0.02 8.33 12.39; Ge45 -1.43 4.23 13.86; Ge46 1.31 7.00 13.95; Ge50 -2.30 7.81 15.13; Si53 -0.56 6.09 15.09; Ge54 2.26 8.90 15.16; O79 -0.14 5.68 16.69; F85 0.36 2.78 17.27; H86 1.13 3.33 17.28; F87 2.02 4.70 17.24; H88 1.20 5.21 17.02", "saddle 1": "Ge33 2.76 5.48 12.62; Ge38 -0.06 8.31 12.42; Ge45 -1.47 4.21 13.83; Ge46 1.37 7.04 13.96; Ge50 -2.33 7.88 15.11; Si53 -0.78 6.01 15.25; Ge54 2.25 8.95 15.21; O79 -0.77 5.66 16.85; F85 0.13 2.98 16.71; H86 0.77 3.56 16.17; F87 1.48 4.42 15.48; H88 0.97 5.66 14.99", "saddle 2": "Ge33 2.79 5.43 12.61; Ge38 -0.04 8.32 12.39; Ge45 -1.47 4.21 13.83; Ge46 1.54 7.14 13.82; Ge50 -2.35 7.82 15.16; Si53 -0.89 5.88 15.40; Ge54 2.31 8.98 15.20; O79 -0.88 5.59 17.00; F85 0.78 4.04 15.84; H86 1.83 4.79 15.95; F87 2.62 5.44 15.98; H88 0.56 6.41 14.97", "the path's end": "Ge33 2.78 5.47 12.56; Ge38 -0.03 8.34 12.34; Ge45 -1.47 4.22 14.02; Ge46 1.40 7.04 13.77; Ge50 -2.43 7.93 15.18; Si53 -1.30 5.89 15.82; Ge54 2.25 8.86 15.14; O79 -2.41 5.46 16.99; F85 0.05 5.96 16.75; H86 1.67 5.60 16.52; F87 2.55 5.36 16.31; H88 0.37 6.16 14.52"}, "run_times": ["search for the step's paths with the learned potential PET-MAD and D3(BJ) (88 atoms): 4,520 s on 16 vCPUs (AMD EPYC).", "starts for a second search with the learned potential PET-MAD and D3(BJ) (88 atoms): 381 s on 8 vCPUs (AMD EPYC).", "searches for saddles and their ends with a learned potential, and not DFT (88 atoms): 140 s on one shared H100.", "single points on a second search's paths with the learned potential PET-MAD and D3(BJ) (88 atoms): 159 s on 4 vCPUs (AMD EPYC).", "search for the lowest product with the learned potential PET-MAD and D3(BJ), 2 runs (86 to 88 atoms): 359 to 498 s each on 16 vCPUs (AMD EPYC).", "first guesses at the step's saddles with the learned potential PET-MAD and D3(BJ) (86 atoms): 370 s on 16 vCPUs (AMD EPYC).", "relaxations with a learned potential, and not DFT (86 atoms): 16 s on one shared H100.", "checks of the proposed structures with the learned potential PET-MAD and D3(BJ) (86 atoms): 20 s on 8 vCPUs (AMD EPYC).", "search for adsorbed complexes with the learned potential PET-MAD and D3(BJ), 2 runs (88 atoms): 390 to 517 s each on 16 vCPUs (Intel Xeon).", "single points of a molecule or a capped cluster in HSE06-D3(BJ), ωB97M-V, r²SCAN+rVV10, in a triple-zeta basis, in PySCF, 6 runs (26 to 30 atoms): 251 to 582 s each on 16 vCPUs (AMD EPYC).", "single points of a molecule or a capped cluster in HSE06-D3(BJ), ωB97M-V, r²SCAN+rVV10, in a triple-zeta basis, in PySCF, 2 runs (2 atoms): 8 to 10 s each on 8 vCPUs (AMD EPYC, Intel Xeon)."]}